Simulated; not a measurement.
{"formula": "Sr2Pd2As", "space_group": "C2/m", "property": "optical response and colour of a metal", "method": {"name": "r²SCAN+rVV10", "program": "dft", "known_error": "In our tests on 21 metals, its reflectance near 633 nm missed the measured one by 4 percentage points in the median, but by 19 to 28 in copper, TiN and AuAl₂, and in an earlier test by 38 in VN."}, "notes": ["The spectrum is that of independent particles, without local fields or spin–orbit coupling. The free electrons' damping isn't calculated, but taken as 0.1 eV. The transitions between bands are smeared by 0.1 eV, and their lifetimes, which would smooth peaks and dips, are left out.", "A reflectance is a flat surface's at normal incidence, and the colour is that of its mirror reflection in daylight. They and ε are means over polarisations. The film is free-standing and has that mean ε, and the sunlight is AM1.5G. The sphere is far smaller than the wavelength, and a value for a range is a mean over photon energy.", "The lowest plasmon is taken as the first energy at which ε₁ rises through zero with an ε₂ under 2, or under 5 if that zero is sharp. The strongest peak of energy loss can lie far higher. Over 8 eV ε₁ often grazes zero, so the plasmon can be many eV wide, and another zero could have counted. Its energy hasn't been tested against measurement."], "structure": {"cell": {"a": 11.064, "b": 4.396, "c": 11.387, "beta": 113.6}, "sites": [["Sr", "4i", 0.0971, 0, 0.3935], ["Sr", "4i", 0.3012, 0, 0.865], ["Pd", "4i", 0.0372, 0, 0.903], ["Pd", "4i", 0.3944, 0, 0.3837], ["As", "4i", 0.4305, 0, 0.1784]], "relaxed_in": "r²SCAN+rVV10", "starting_structure": "a calculated one from the Alexandria database"}, "values": {"unscreened_plasma_energy_of_free_electrons_eV": 2.31, "least_unscreened_plasma_energy_over_polarisations_eV": 1.0, "polarisation_of_plasmon_and_onset": "in the direction in which the crystal conducts best", "lowest_plasmon_eV": 10.92, "interband_onset_eV": null, "reflectance_percent": {"450 nm": 44, "550 nm": 45, "633 nm": 42, "650 nm": 42}, "permittivity_at_633_nm": {"ε1": 3.8, "ε2": 10}, "interband_ε2": {"0.5 eV": 51, "0.75 eV": 25, "1 eV": 19, "1.25 eV": 15, "1.5 eV": 10, "2 eV": 11, "3 eV": 7.1, "5 eV": 4.4}, "colour_CIELAB": {"L*": 73, "a*": -3, "b*": 1, "C*": 3}, "sunlight_absorbed_by_an_opaque_piece_percent": 52, "daylight_through_a_10_nm_film_percent": 37, "width_of_hyperbolic_range_eV": 0.06, "absorption_of_a_small_sphere_in_water_um2_per_um3": {"400 to 700 nm": 24, "700 to 1350 nm": 7.8}, "mean_interband_ε2_from_800_to_2500_nm": 22}, "ground_state": {"method": "r²SCAN+rVV10", "program": "dft", "energy_above_hull_meV_per_atom": 146, "magnetic_order": "none"}, "notes_on_the_results": {"notes": ["The free electrons' plasma energy is 2.31 eV (2.9 along b, 2.6 at 7° from c and 1.0 nearly perpendicular to the bc plane). The plasmon is given for light polarised in the direction in which the crystal conducts best. That polarisation's ε₁ first rises through zero at 1.34 eV, but with an ε₂ of 9.1 that is too damped to count as a plasmon. The lowest zero that is sharp, or has little loss, is the plasmon at 10.92 eV.", "For light polarised in the direction in which the crystal conducts best, the ε₂ of the transitions between bands is already over 1 at 0.3 eV, the lowest energy that is looked at, so no onset is given. A clear window, in which it stays under 1 just above the plasmon, is looked for only where the plasmon lies under 5 eV.", "At 633 nm, by axis, ε is −3.0 + 9.6i along c, 4.1 + 11i along b and 10 + 10i perpendicular to the bc plane. Depending on the polarisation, the reflectance runs from 38 to 49%, a contrast of 12 points by the unrounded values.", "The absorption of a small sphere of it in water has no strong, clear peak between 0.5 and 5 eV, but rises to 82 μm² per μm³ by 5 eV. The sphere's plasmon needs ε₁ near −3.5 and a small ε₂.", "From 1.36 eV to 1.42 eV the crystal is hyperbolic: ε₁ is negative for one polarisation and positive for another, and in both larger in size than ε₂. The loss matters least at 1.40 eV, where ε is −15 + 15i at 9° from c and 9.8 + 9.2i nearly perpendicular to the bc plane. Its lower end is set by the negative ε₁, and just beyond it ε is −18 + 18i at 9° from c. Its upper end is set by the negative ε₁, and just beyond it ε is −14 + 14i at 9° from c."]}, "run_times": {"this_property": ["r²SCAN+rVV10 single point with independent-particle optics (10 atoms, 240 k-points, 120-point k-mesh for the optics, 183 bands, k·p interpolation between the k-points): 36 s on 16 vCPUs (Intel Xeon)."]}}